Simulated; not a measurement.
{"formula": "In2AlSb3", "space_group": "I-4m2", "property": "quasiparticle band gap", "method": {"name": "G₀W₀ from r²SCAN, without phonons or spin–orbit coupling, but for the values that name the coupling", "program": "dft", "known_error": "In our tests on 16 semiconductors with heavy atoms, none an oxide, G₀W₀ from r²SCAN missed the measured band gap by 0.2 eV on average without spin–orbit coupling, and by 0.13 with it."}, "notes": ["For the gap with spin–orbit coupling, each band edge is moved as the coupling moves it in r²SCAN.", "The DFT code gives the quasiparticle levels, and our own scripts extrapolate them in plane waves and k-points and interpolate them onto a denser mesh of k-points."], "structure": {"cell": {"a": 4.519, "c": 19.214}, "sites": [["In", "4e", 0, 0, 0.3365], ["Al", "2a", 0, 0, 0], ["Sb", "2c", 0, 0.5, 0.25], ["Sb", "4f", 0, 0.5, 0.5762]], "relaxed_in": "r²SCAN+rVV10", "starting_structure": "a calculated one, made by putting other elements into a structure from the Materials Project or the Crystallography Open Database and relaxing it with the learned potential PET-OMat"}, "values": {"band_gap_eV": 0.97, "gap_type": "direct", "valence_top_at": "Γ", "conduction_bottom_at": "Γ", "least_direct_gap_eV": 0.97, "numerical_error_eV": 0.07, "quasiparticle_weight_at_valence_top": 0.76, "quasiparticle_weight_at_conduction_bottom": 0.77, "gap_between_the_same_states_in_r²SCAN_eV": 0.7, "gap_between_the_same_states_with_bare_exchange_eV": 5.3, "band_gap_with_spin_orbit_eV": 0.75, "least_direct_gap_with_spin_orbit_eV": 0.75}, "ground_state": {"method": "r²SCAN+rVV10", "program": "dft", "energy_above_hull_meV_per_atom": 8, "band_gap_eV": 0.69, "band_gap_with_spin_orbit_eV": 0.48, "magnetic_order": "none"}, "notes_on_the_results": {"notes": ["G₀W₀ starts from r²SCAN without rVV10, whose gap on this structure is 0.70 eV.", "On 72 k-points, with the screening and the empty bands cut off at 100 eV, G₀W₀'s gap is an unconverged 1.04 eV. Extrapolating the mesh, from 25 and 72 points, changes that by +0.05 eV. Extrapolating the basis, by runs with harder PAW files and cutoffs of up to 260 eV on a coarser mesh, and by a remainder that is fitted to higher cutoffs in small cells, changes it by −0.13 eV. The numerical error is about ±0.07 eV, mostly from the basis."]}, "run_times": {"this_property": ["G₀W₀@r²SCAN quasiparticle energies with their ground state, 4 runs (6 atoms): from 7 s (2×2×2 k-mesh, 482 bands, 100 eV screening cutoff) to 29 s (2×2×2 k-mesh, 1,002 bands, 165 eV screening cutoff) on 4 vCPUs (AMD EPYC), summing to 73 s.", "G₀W₀@r²SCAN quasiparticle energies with their ground state, 2 runs (6 atoms): 37 s (2×2×2 k-mesh, 1,925 bands, 260 eV screening cutoff) and 46 s (72 k-points, 482 bands, 100 eV screening cutoff) on 16 vCPUs (AMD EPYC).", "r²SCAN+rVV10 single point with band energies (6 atoms, 147 k-points, bands at 15 k-points): 6 s on 4 vCPUs (AMD EPYC).", "r²SCAN single point, 2 runs (6 atoms): 7 s (75 k-points) and 12 s (243 k-points) on 4 vCPUs (AMD EPYC).", "r²SCAN single point with band energies, 2 runs (6 atoms, 147 k-points): 8 s (bands at 3 k-points) and 18 s (bands at 65 k-points) on 4 vCPUs (AMD EPYC).", "r²SCAN+SOC single point with band energies (6 atoms, 72 k-points, with a search for the band edges over many further k-points): 16 s on 4 vCPUs (AMD EPYC).", "Together these used 31 vCPU-minutes."]}}